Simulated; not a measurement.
{"formula": "TlScSe2", "space_group": "R-3m", "property": "lattice thermal conductivity", "of": {"temperature_K": 600}, "method": {"name": "the phonons' Boltzmann equation with three-phonon, four-phonon and isotope scattering, and wave-like tunnelling between branches, on forces from r²SCAN+rVV10", "program": "The DFT code, phono3py 4.13 and FourPhonon 1.3, with our own scripts for the force constants", "known_error": "In our tests near 300 K, some in PBEsol, crystals that were too anharmonic for this method or had imaginary modes came out at 0.3 to 4 times the measured value."}, "notes": ["The crystal is taken as perfectly ordered, and any mixing of its elements on one kind of site, as in a solid solution, would usually lower the conductivity, and greatly if their masses differ widely.", "Wavevectors q are in the reciprocal axes of the conventional cell.", "The vibrations are calculated without spin–orbit coupling, which can shift them with such heavy atoms.", "The remaining notes are on the crystal's structure and ground state.", "Without spin–orbit coupling, a narrow gap in r²SCAN+rVV10 of a compound of Sb, Te, Hg or Tl can be too wide as well as too narrow.", "With spin–orbit coupling a gap in r²SCAN+rVV10 is usually too narrow, so it needn't be nearer the real one than the gap without."], "caution": "Some of these results are doubtful; see the notes after them.", "values": {"conductivity_W_per_m_K": null}, "structure": {"cell": {"a": 3.931, "c": 22.995}, "sites": [["Tl", "3a", 0, 0, 0], ["Sc", "3b", 0, 0, 0.5], ["Se", "6c", 0, 0, 0.232]], "relaxed_in": "r²SCAN+rVV10", "starting_structure": "a calculated one from the Materials Project"}, "ground_state": {"method": "r²SCAN+rVV10", "program": "dft", "energy_above_hull_meV_per_atom": 0, "magnetic_order": "none"}, "notes_on_the_results": {"notes": ["The conductivity isn't settled, since at 600 K the calculated widths of its phonons are on average 10.5% of their frequencies, and we trust this perturbation theory only up to 8%. Without four-phonon scattering, whose calculated rates are unsure once they are so high, the mean width would be 5.9%. The fitted force constants give no imaginary phonon.", "The solution itself came to 0.83 W/(m K), as a mean over directions. That and the figures below may be far off, and count as no values. In our tests, crystals that were too anharmonic mostly came out at 0.4 to 0.9 times their measured conductivities, but CuI at 4 times. The force constants were fitted to the forces in 108 randomly displaced supercells, with Born charges found by perturbation theory with r²SCAN.", "By direction, the solution came to 0.95 W/(m K) in the plane of a and b, and 0.60 along c.", "The heat capacity is 1.60 MJ/(m³ K). In displacements as large as classical thermal motion's, the cubic forces are 29% of the harmonic ones. The strongest bonds set that figure, which says little of a loosely held atom. Over all the modes, most of which carry little heat, the phonons' widths are on average 10.5% of their frequencies, and would be 5.9% without four-phonon scattering. Four-phonon collisions make 34% of the scattering of those that carry the heat.", "Half of the heat is carried by phonons below 72 cm⁻¹, and nine tenths below 231, in a spectrum that reaches 295. Half is carried by free paths of over 2.0 nm, in modes that hold 3.8% of the heat capacity. Half is carried by phonons that are faster than 2.0 km/s, and half by those that live longer than 1.0 ps. These medians follow whichever modes still carry the heat, so more scattering can raise them.", "By frequency, in steps of 25 cm⁻¹ from zero, the shares of the heat are 32, 14, 5, 12, 11, 4, 0, 4, 7 and 7%, with 4% above 250. By branch, counted from the lowest at each wavevector, the first 6 carry 17, 14, 15, 6, 12 and 11%, and the other 6 together 25%.", "These are the 8 modes with the largest shares of the heat on this mesh of 3,969 wavevectors, each with its number of equivalent wavevectors, its frequency, speed and lifetime, and their joint share: branch 3 at q = (0, 0, 1/3), ×2, 18 cm⁻¹, 3.7 km/s, 56 ps, 4.7%; branch 1 at q = (0, 1/21, 1/3), ×6, 14 cm⁻¹, 2.0 km/s, 48 ps, 2.9%; branch 3 at q = (1/21, 0, 0), ×6, 17 cm⁻¹, 3.5 km/s, 14 ps, 2.7%; branch 2 at q = (1/21, 0, 1/3), ×6, 14 cm⁻¹, 2.1 km/s, 38 ps, 2.4%; branch 2 at q = (1/21, 0, 0), ×6, 10 cm⁻¹, 2.2 km/s, 27 ps, 2.1%; branch 3 at q = (0, 1/21, 1/3), ×6, 23 cm⁻¹, 3.3 km/s, 12 ps, 1.8%; branch 1 at q = (1/21, 1/21, 1/3), ×12, 18 cm⁻¹, 2.1 km/s, 17 ps, 1.7%; branch 2 at q = (1/21, 1/21, 1/3), ×12, 19 cm⁻¹, 2.1 km/s, 15 ps, 1.5%. The modes nearest Γ also stand for the longer waves that the mesh misses, so their shares, and those of the lowest frequencies, depend on the mesh. The four-phonon rates are sampled at random, so the lifetime and share of a mode that is scattered mostly that way can be far off.", "It would be 55% higher without four-phonon scattering, the same with one isotope of each element, and 1% lower by relaxation times, which treat every collision as resisting the flow. Tunnelling between modes gives 17% of it, or 0.14 W/(m K), which is left out of the shares of the heat above. Our own correction for the longest sound waves, which phono3py's mesh samples poorly, gives 7% of the conductivity. In grains of 100 nm, whose walls scatter every phonon, it is 0.74 W/(m K), or 89% as much. That includes 0.14 W/(m K) of tunnelling, which was calculated again with the walls' scattering added to the modes' widths. Of the heat in those grains, tunnelling aside, half is carried below 91 cm⁻¹ and nine tenths below 237, and the lowest three branches carry 38%. With tunnelling, the conductivity within such a grain is 0.88 W/(m K) along a, 0.88 along b and 0.45 along c. Tunnelling isn't calculated again for the mean values without four-phonon scattering and with one isotope of each element, but is held at 0.14 W/(m K).", "By the fitted force constants, the lowest optical mode at Γ is 48 cm⁻¹, moving the atoms mostly perpendicular to c, with 50% of its kinetic energy on Tl, 38% on Se and 12% on Sc; and the lowest mode of the waves that double the cell, at q = (0, 0, 3/2), is 33 cm⁻¹, moving the atoms mostly perpendicular to c, with 99% of its kinetic energy on Tl. Under 40 cm⁻¹ the fit can be off by tens of cm⁻¹, and can hide a weak instability. A mode can be low because its atoms are heavy, so these shares needn't show which atom is held most loosely.", "At 600 K its phonons are strongly damped. Heat then also shifts their frequencies, which is left out, and can change the value by a third or more.", "A separate calculation of its harmonic spectrum, by frozen waves, found no imaginary mode at its own wavevectors."]}, "run_times": {"this_property": ["Drawing of randomly displaced supercells: 1 s on 4 vCPUs (AMD EPYC).", "r²SCAN+rVV10 single point, 56 runs: from 7 s (28 atoms, 10 k-points) to 23 s (32 atoms, 24 k-points) on 16 vCPUs (AMD EPYC), summing to 11 min.", "r²SCAN+rVV10 single point, 56 runs: from 14 s (20 atoms, 12 k-points) to 51 s (24 atoms, 12 k-points) on 4 vCPUs (AMD EPYC), summing to 18 min.", "r²SCAN DFPT permittivity and Born charges with their ground state (4 atoms, 256 k-points, further k-points of its own for the field's response): 58 s on 4 vCPUs (AMD EPYC).", "phono3py and FourPhonon, phonon Boltzmann transport with three-phonon scattering and randomly sampled four-phonon processes, after a fit of force constants to given forces (4 atoms, 3,969 three-phonon q-points): 6.2 min on 16 vCPUs (Intel Xeon).", "Together these used 6.0 vCPU-hours."]}}